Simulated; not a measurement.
{"formula": "SiC", "crystal": "3C-SiC", "space_group": "F-43m", "property": "how much a point defect lowers the lattice thermal conductivity", "of": {"defect": "Zn on C's site", "site": "4c (0.25, 0.25, 0.25)", "charge": 4, "unpaired_electrons": 0, "guest's_distance_from_that_site_in_r²SCAN_Å": 1.29, "masses_amu": {"Zn": 65.4, "C": 12.0}, "1e20_per_cm3_as_percent_of_the_atoms": 0.1}, "series": ["Defects on C's site in 3C-SiC, at a charge of +4, as scatterers of heat", "Zn on C's site in 3C-SiC, at each charge, as a scatterer of heat", "Zn on C's site in different crystals, at a charge of +4, as a scatterer of heat"], "method": {"programs": "VASP 6.6.1 for the forces, phono3py 4.13 for three-phonon scattering and the Boltzmann equation, FourPhonon 1.3 for four-phonon scattering, and our own scripts for the sum over the three lowest branches, isotope scattering (by Tamura's formula), relaxations, force constants and T-matrix", "steps": ["The defect's spin and starting structure were taken from a separate search of ours in VASP, among several structures. By that search's energies in r²SCAN, set against HSE06's band edges, this is its stable charge for Fermi levels from 0 to 0.4 eV above the valence-band top, in a gap of 2.23 eV.", "It was relaxed in r²SCAN in supercells of 64 and 216 sites, and from r²SCAN's structure in HSE06 and in PBEsol in 64, each at that method's own lattice constants, in a uniform background charge. Since one k-point can distort a defect in the small supercell, r²SCAN relaxed it there with 4 symmetric ones, and the force that one alone then leaves was taken out of the other two methods' relaxations. Its distances and stretching constants are given for the large supercell in r²SCAN, and for the small one in the other two.", "In each of those, force constants were calculated for the guest and its first neighbours, and for any far-moved or spin-bearing atoms and their neighbours, by moves of ±0.02 Å, with symmetry used for equivalent atoms. In r²SCAN's small supercell that was done for the nearest 20 atoms, out to about the second neighbours, and every method takes the outer ones' part from there. HSE06 and PBEsol take the change from the small supercell to the large one from r²SCAN. Further out, to about 8 Å, the change in the force constants comes from the defect's strain and the pure crystal's third-order constants.", "Each phonon's rate of scattering is the T-matrix's, which holds to all orders for one defect in an endless crystal (after Mingo and others, 2010). It's averaged over the defect's orientations, multiplied by the concentration, and added to the phonon's other rates. A rate that is given for a frequency is a weighted mean over the phonons within about 12% of it, each scaled to it as the fourth power (or within about 20% and as the square, for the pure crystal's). So near a sharp resonance it can be far from the rate at that very frequency. Mass and bonds interfere, so their separate parts don't add up to the whole. A resonance here is a frequency at which one scattering channel's phase shift rises through an odd multiple of π/2, where that channel scatters as strongly as it can. It may be sharp or very broad, and is counted only if the shift goes on by at least 0.1π before it falls back. The shifts are found with the crystal's spectrum smoothed over about 0.2% of its highest frequency, so a resonance that needs a sharper feature of that spectrum, such as a flat band's edge, isn't counted. In 200 tests on coarser grids of frequencies and wavevectors, 96% gave the same result within 3%. In the others the lowest resonance moved by up to 60%, or was found on only one grid.", "The pure crystal was relaxed in each method, at 0 K and with no thermal expansion. HSE06's was relaxed in r²SCAN with the hybrid's change in the forces and stress added, as found in a supercell of 64 atoms.", "Its harmonic force constants come from moving each atom by ±0.02 Å, in r²SCAN in a supercell of 216 atoms. HSE06's and PBEsol's are those, plus the method's own difference from r²SCAN in 64 atoms. Each supercell has one k-point, away from Γ, and a cutoff of 420 eV. The dipoles' long-range part has VASP's Born charges in PBEsol, and the electronic permittivity in r²SCAN from our DFT code. It's multiplied by 1.02 in HSE06 and 0.92 in PBEsol, as fitted to their distant force constants.", "Its third- and fourth-order constants were fitted to the forces in small, randomly shaken supercells, in r²SCAN and in PBEsol. HSE06 has no fit of its own. It takes r²SCAN's, with the third order multiplied by 1.02, the ratio of the two methods' cubic forces in one shaken supercell.", "The conductivity is the lattice's alone, with three-phonon, four-phonon and natural isotope scattering, and is a mean over directions unless one is named. Relaxation times were summed over a mesh of 29,791 wavevectors, except in the three lowest branches, which our own script summed over 6,000 distinct ones that crowd towards Γ. There the three- and four-phonon rates are interpolated, with the three-phonon ones near Γ calculated on meshes two and four times as fine. For longer waves than were calculated, both are taken to fall as the square of the frequency. What the full solution of the Boltzmann equation adds to the relaxation times' result was taken from a mesh of 9,261 wavevectors, and the tunnelling between branches was added."], "known_error": "This method missed our pass mark against measurements at 300 K. For 11 impurities that give few free carriers, r²SCAN's added thermal resistivity is typically off by a factor of 1.6, either way, where the mark was 1.5. The worst three are off by 2.5 to 3, and the conductivity itself typically by 22%. Of 21 pairs of their samples that differ clearly, 15 are in the right order. A twelfth impurity gave no result. It's much worse for dopants that give free carriers. For five in Si, 3C-SiC and GaN, the measured added resistivity is typically four times r²SCAN's, and can be far more, probably because the carriers' own scattering is left out. So these values aren't those of a crystal with that many free carriers. The change in the force constants is cut off beyond the nearest atoms, in every method alike. Against r²SCAN's own forces for a frozen sound wave, on ten dopants, that put the bonds' part of the scattering off by about 10% in the middle of the acoustic band, and by a typical factor of 1.5 (2.7 at worst) at the lowest frequencies tested, either way. Against published calculations of 12 defects, r²SCAN's added resistivity is within 40% for nine. For three shallow dopants it's about two to four times smaller than theirs, which we haven't explained."}, "results": {"r²SCAN": {"mean_conductivity_at_300_K_without_free_carriers_W_per_m_K": {"pure": 477, "1e17 per cm³": 473, "1e18 per cm³": 445, "1e19 per cm³": 327, "1e20 per cm³": 149, "1e21 per cm³": 45.1}, "defects_per_cm3_that_lower_it_by": {"a tenth": 1.7e+18, "half": 3e+19}, "with_1e20_defects_per_cm3": {"fall_at_300_K_percent": 69, "added_thermal_resistivity_at_300_K_m_K_per_kW": 4.6, "conductivity_at_300_K_with_part_of_the_scattering_W_per_m_K": {"the change of mass alone": 228, "the change of the bonds alone": 187}, "other_conductivities_W_per_m_K": {"at 200 K": {"pure": 921, "with_defects": 200}, "at 400 K": {"pure": 317, "with_defects": 122}, "at 600 K": {"pure": 190, "with_defects": 91.9}, "with boundaries that limit free paths to 20 nm, at 300 K": {"pure": 37.9, "with_defects": 26.3}, "with boundaries that limit free paths to 100 nm, at 300 K": {"pure": 115, "with_defects": 49.9}, "with boundaries that limit free paths to 1000 nm, at 300 K": {"pure": 282, "with_defects": 73.5}}, "below_which_half_of_the_heat_is_carried_by_relaxation_times_at_300_K": {"frequency_THz": {"pure": 5.7}, "free_path_nm": {"pure": 470}}, "mean_scattering_rates_of_phonons_at_300_K_per_ns": {"2 THz": {"by_the_defects": 1.1, "by_their_mass_alone": 0.27, "by_their_bonds_alone": 0.5, "in_the_pure_crystal": 1.9}, "3 THz": {"by_the_defects": 43, "by_their_mass_alone": 1.7, "by_their_bonds_alone": 3.4, "in_the_pure_crystal": 9.2}, "4 THz": {"by_the_defects": 120, "by_their_mass_alone": 7.8, "by_their_bonds_alone": 19, "in_the_pure_crystal": 8.1}, "6 THz": {"by_the_defects": 110, "by_their_mass_alone": 120, "by_their_bonds_alone": 290, "in_the_pure_crystal": 25}, "8 THz": {"by_the_defects": 190, "by_their_mass_alone": 120, "by_their_bonds_alone": 170, "in_the_pure_crystal": 28}, "12 THz": {"by_the_defects": 140, "by_their_mass_alone": 54, "by_their_bonds_alone": 140, "in_the_pure_crystal": 100}}}, "lowest_resonance": {"frequency_THz": 3.4}, "the_guest's_neighbours": [{"to": "3 C", "distance_Å": 2.15, "stretching_constant_eV_per_Å2": 3.7}, {"to": "3 Si", "distance_Å": 2.27, "stretching_constant_eV_per_Å2": 8.1}, {"to": "1 Si", "distance_Å": 3.41, "stretching_constant_eV_per_Å2": -0.2}], "C's_neighbours_in_the_pure_crystal": [{"to": "4 Si", "distance_Å": 1.89, "stretching_constant_eV_per_Å2": 10.0}], "principal_stiffnesses_against_moving_that_atom_alone_eV_per_Å2": {"Zn": [7.6, 14.8, 14.8], "C in the pure crystal": [25.4, 25.4, 25.4]}}, "HSE06": {"mean_conductivity_at_300_K_without_free_carriers_W_per_m_K": {"pure": 517, "1e17 per cm³": 512, "1e18 per cm³": 480, "1e19 per cm³": 345, "1e20 per cm³": 151, "1e21 per cm³": 44.9}, "defects_per_cm3_that_lower_it_by": {"a tenth": 1.5e+18, "half": 2.7e+19}, "with_1e20_defects_per_cm3": {"fall_at_300_K_percent": 71, "added_thermal_resistivity_at_300_K_m_K_per_kW": 4.7, "conductivity_at_300_K_with_part_of_the_scattering_W_per_m_K": {"the change of mass alone": 239, "the change of the bonds alone": 188}, "other_conductivities_W_per_m_K": {"at 200 K": {"pure": 986, "with_defects": 200}, "at 400 K": {"pure": 344, "with_defects": 125}, "at 600 K": {"pure": 207, "with_defects": 95.2}, "with boundaries that limit free paths to 20 nm, at 300 K": {"pure": 39.1, "with_defects": 27.0}, "with boundaries that limit free paths to 100 nm, at 300 K": {"pure": 121, "with_defects": 51.6}, "with boundaries that limit free paths to 1000 nm, at 300 K": {"pure": 305, "with_defects": 75.7}}, "below_which_half_of_the_heat_is_carried_by_relaxation_times_at_300_K": {"frequency_THz": {"pure": 5.8}, "free_path_nm": {"pure": 510}}, "mean_scattering_rates_of_phonons_at_300_K_per_ns": {"2 THz": {"by_the_defects": 1.2, "by_their_mass_alone": 0.27, "by_their_bonds_alone": 0.55, "in_the_pure_crystal": 1.9}, "3 THz": {"by_the_defects": 65, "by_their_mass_alone": 1.7, "by_their_bonds_alone": 3.9, "in_the_pure_crystal": 8.5}, "4 THz": {"by_the_defects": 170, "by_their_mass_alone": 7.8, "by_their_bonds_alone": 24, "in_the_pure_crystal": 7.4}, "6 THz": {"by_the_defects": 110, "by_their_mass_alone": 120, "by_their_bonds_alone": 300, "in_the_pure_crystal": 22}, "8 THz": {"by_the_defects": 190, "by_their_mass_alone": 120, "by_their_bonds_alone": 160, "in_the_pure_crystal": 28}, "12 THz": {"by_the_defects": 140, "by_their_mass_alone": 53, "by_their_bonds_alone": 140, "in_the_pure_crystal": 91}}}, "lowest_resonance": {"frequency_THz": 3.3}, "the_guest's_neighbours": [{"to": "3 C", "distance_Å": 2.14, "stretching_constant_eV_per_Å2": 4.3}, {"to": "3 Si", "distance_Å": 2.27, "stretching_constant_eV_per_Å2": 8.4}, {"to": "1 Si", "distance_Å": 3.39, "stretching_constant_eV_per_Å2": -0.1}], "C's_neighbours_in_the_pure_crystal": [{"to": "4 Si", "distance_Å": 1.88, "stretching_constant_eV_per_Å2": 10.5}], "principal_stiffnesses_against_moving_that_atom_alone_eV_per_Å2": {"Zn": [7.8, 14.9, 14.9], "C in the pure crystal": [26.1, 26.1, 26.1]}}, "PBEsol": {"mean_conductivity_at_300_K_without_free_carriers_W_per_m_K": {"pure": 463, "1e17 per cm³": 459, "1e18 per cm³": 430, "1e19 per cm³": 311, "1e20 per cm³": 136, "1e21 per cm³": 41.1}, "defects_per_cm3_that_lower_it_by": {"a tenth": 1.5e+18, "half": 2.7e+19}, "with_1e20_defects_per_cm3": {"fall_at_300_K_percent": 71, "added_thermal_resistivity_at_300_K_m_K_per_kW": 5.2, "conductivity_at_300_K_with_part_of_the_scattering_W_per_m_K": {"the change of mass alone": 217, "the change of the bonds alone": 171}, "other_conductivities_W_per_m_K": {"at 200 K": {"pure": 892, "with_defects": 183}, "at 400 K": {"pure": 306, "with_defects": 112}, "at 600 K": {"pure": 182, "with_defects": 84.5}, "with boundaries that limit free paths to 20 nm, at 300 K": {"pure": 37.5, "with_defects": 25.9}, "with boundaries that limit free paths to 100 nm, at 300 K": {"pure": 113, "with_defects": 49.0}, "with boundaries that limit free paths to 1000 nm, at 300 K": {"pure": 279, "with_defects": 71.2}}, "below_which_half_of_the_heat_is_carried_by_relaxation_times_at_300_K": {"frequency_THz": {"pure": 5.5}, "free_path_nm": {"pure": 510}}, "mean_scattering_rates_of_phonons_at_300_K_per_ns": {"2 THz": {"by_the_defects": 1.5, "by_their_mass_alone": 0.31, "by_their_bonds_alone": 0.63, "in_the_pure_crystal": 2.6}, "3 THz": {"by_the_defects": 180, "by_their_mass_alone": 2.1, "by_their_bonds_alone": 4.6, "in_the_pure_crystal": 8.7}, "4 THz": {"by_the_defects": 260, "by_their_mass_alone": 10, "by_their_bonds_alone": 32, "in_the_pure_crystal": 7.2}, "6 THz": {"by_the_defects": 130, "by_their_mass_alone": 150, "by_their_bonds_alone": 240, "in_the_pure_crystal": 25}, "8 THz": {"by_the_defects": 170, "by_their_mass_alone": 94, "by_their_bonds_alone": 150, "in_the_pure_crystal": 32}, "12 THz": {"by_the_defects": 140, "by_their_mass_alone": 59, "by_their_bonds_alone": 140, "in_the_pure_crystal": 100}}}, "lowest_resonance": {"frequency_THz": 3.2}, "the_guest's_neighbours": [{"to": "3 C", "distance_Å": 2.14, "stretching_constant_eV_per_Å2": 3.8}, {"to": "3 Si", "distance_Å": 2.27, "stretching_constant_eV_per_Å2": 8.2}, {"to": "1 Si", "distance_Å": 3.39, "stretching_constant_eV_per_Å2": -0.1}], "C's_neighbours_in_the_pure_crystal": [{"to": "4 Si", "distance_Å": 1.89, "stretching_constant_eV_per_Å2": 10.1}], "principal_stiffnesses_against_moving_that_atom_alone_eV_per_Å2": {"Zn": [6.8, 14.0, 14.0], "C in the pure crystal": [24.3, 24.3, 24.3]}}}, "agreement": "At 300 K, 1e20 of these defects per cm³ lower the mean conductivity by 69% in r²SCAN, 71% in HSE06 and 71% in PBEsol. So the methods agree closely on the added resistivity, whose largest value is 1.12 times the smallest. Beside that of the C that it replaces, the guest's mean stiffness is 51% lower in r²SCAN, 52% lower in HSE06 and 52% lower in PBEsol. In r²SCAN the changes of mass and of the bonds scatter about equally; in HSE06 and PBEsol the change of the bonds alone scatters more than that of mass. The lowest resonance is at 3.4 THz in r²SCAN, 3.3 THz in HSE06 and 3.2 THz in PBEsol.", "structure": {"host": {"cell_in_Å": {"r²SCAN": {"a": 4.354}, "HSE06": {"a": 4.344}, "PBEsol": {"a": 4.358}}, "sites_in_r²SCAN": [["Si", "4a", 0.0, 0.0, 0.0], ["C", "4c", 0.25, 0.25, 0.25]], "starting_structure": "a measured one from the Crystallography Open Database"}, "the_guest's_place_in_r²SCAN_as_fractions_of_the_cell": [0.421, 0.421, 0.421], "nearby_atoms_in_r²SCAN_in_Å_from_the_guest_with_x_along_a_and_y_in_the_plane_of_a_and_b": [["Zn", 0.0, 0.0, 0.0], ["C", 1.43, 1.43, -0.74], ["C", 1.43, -0.74, 1.43], ["C", -0.74, 1.43, 1.43], ["Si", 0.53, -2.15, 0.53], ["Si", -2.15, 0.53, 0.53], ["Si", 0.53, 0.53, -2.15], ["Si", 2.62, 0.34, 0.35], ["Si", 0.34, 0.34, 2.62], ["Si", 0.34, 2.62, 0.35]]}, "notes": {"on all the methods": ["These values are for this defect alone, spread at random, with no clusters or precipitates. The higher concentrations may be far more than the crystal can dissolve.", "A charged defect comes with free carriers or with other defects that balance its charge, and their own scattering is left out, as is any heat that carriers conduct. For a shallow dopant, the free carriers can scatter more than the dopant does.", "The charge's pull on the ions is included only within the supercell. In 16 tests in r²SCAN, carrying it on to 11 Å by Coulomb's law typically raised the added resistivity by about 10% (from −4 to +21%), so it's probably a little low here, unless other charges screen that pull. The rates at the lowest frequencies typically rose by half, and at most nearly threefold, while some others fell. In 56 more tests it moved the lowest resonance by over 10% in about a tenth, and at most by a factor of two.", "In r²SCAN the guest has moved 1.3 Å off the site of the C that it replaces, so it isn't a plain substitution, and is more like an interstitial beside a vacancy.", "Spin–orbit coupling is left out.", "In r²SCAN, the added resistivity at 1e20 per cm³ changes by 7.2% without the finest mesh of wavevectors, by relaxation times, and by 0.7% if the second neighbours' own force constants come from the strain alone.", "In the small supercell, one k-point leaves a force of up to 0.17 eV/Å in r²SCAN on the structure that was relaxed with several. So the defect feels its periodic images strongly there, and the other methods' differences from r²SCAN are less sure.", "The pure crystal's own force constants and scattering rates were calculated once beforehand, in 93 core-hours, which the runs below leave out.", "VASP prints its BRMIX warning once in a charged cell's first, rough run, since that starts from neutral atoms' density. That one is harmless."]}, "run_times": ["r²SCAN relaxation in VASP, 2 runs (64 to 216 atoms): 391 to 1,460 s each on 32 vCPUs (AMD EPYC).", "r²SCAN relaxation in VASP (64 atoms): 123 s on 16 vCPUs (AMD EPYC).", "r²SCAN force constants in VASP (64 atoms): 870 s on 16 vCPUs (Intel Xeon).", "the change in the force constants, and the supercell's stability, 4 runs: 1 to 2 s each on 4 vCPUs (AMD EPYC, Intel Xeon).", "r²SCAN force constants in VASP, 5 runs (216 atoms): 815 to 1,495 s each on 32 vCPUs (AMD EPYC).", "the T-matrix, and the Boltzmann equation in phono3py, 3 runs: 303 to 391 s each on 16 vCPUs (AMD EPYC, Intel Xeon).", "the scattering's phase shifts, for any resonances, 3 runs: 82 to 94 s each on 16 vCPUs (AMD EPYC, Intel Xeon).", "HSE06 relaxation in VASP (64 atoms): 166 s on 16 vCPUs (AMD EPYC).", "HSE06 force constants in VASP (64 atoms): 1,761 s on 16 vCPUs (AMD EPYC).", "PBEsol relaxation in VASP (64 atoms): 67 s on 16 vCPUs (AMD EPYC).", "PBEsol force constants in VASP (64 atoms): 238 s on 16 vCPUs (AMD EPYC)."]}